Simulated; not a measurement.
{"formula": "ThIrIn5", "space_group": "P4/mmm", "property": "Mössbauer parameters", "of": {"nucleus": "193Ir"}, "method": {"name": "r²SCAN", "program": "dft", "known_error": "These runs use's own PAW data, which differ from the ground state's."}, "notes": ["Spin–orbit coupling is left out, which can move the gradients at and beside Th, Ir and In. In our tests it moved some heavy elements' by next to nothing, and Bi's in Bi₂Se₃ by over half."], "values": {"sites": {"Ir": {"isomer_shift_mm_per_s": -0.77, "quadrupole_splitting_mm_per_s": 0.22, "Vzz_1e21_V_per_m2": 1.43, "asymmetry": 0, "Vzz_axis": "along c"}}}, "structure": {"cell": {"a": 4.712, "c": 7.53}, "sites": [["Th", "1a", 0, 0, 0], ["Ir", "1b", 0, 0, 0.5], ["In", "1c", 0.5, 0.5, 0], ["In", "4i", 0, 0.5, 0.3055]], "relaxed_in": "r²SCAN", "starting_structure": "a calculated one from the Alexandria database"}, "ground_state": {"method": "r²SCAN", "program": "dft", "energy_above_hull_meV_per_atom": 0, "magnetic_order": "none"}, "notes_on_the_results": {"notes": ["The parameters are for atoms at rest. Velocities are for the γ ray of 73 keV. The splitting has the sign of eQVzz, for the ground level's tabulated quadrupole moment Q of +751 mb (Stone, IAEA, INDC(NDS)-0833, 2021).", "At Ir, a coarser mesh of k-points changes the quadrupole splitting by 0.02 mm/s.", "By Löwdin's projections in the DFT code, Ir's d orbitals hold 8.20 electrons, and dxy + dx²−y² − (dxz + dyz)/2 − dz² is 0.00, with z along the axis of Vzz. These counts move charge from anions to cations, so they compare only between sites with like neighbours, and to about 0.03 electron. A positive imbalance makes Vzz more positive, but uneven p orbitals, which aren't counted, often outweigh it.", "The isomer shift is against Ir metal, from the density at the nucleus by a straight line that is fitted to the measured shifts of 7 sites. So few sites make the known error itself unsure, and five of them are complex ions, which we calculated in salts of our own choice."]}, "run_times": {"this_property": ["r²SCAN single point with electric field gradients (7 atoms, 2,366 k-points): 63 s on 4 vCPUs (Intel Xeon).", "r²SCAN single point with electric field gradients on a coarser k-mesh as a check (7 atoms, 1,210 k-points): 54 s on 4 vCPUs (Intel Xeon).", "r²SCAN single point (7 atoms, 512 k-points): 28 s on 4 vCPUs (Intel Xeon).", "Together these used 9.7 vCPU-minutes."]}}